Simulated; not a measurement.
{"formula": "Sr6In2N", "space_group": "Fm-3m", "property": "plasma frequency and Fermi velocity", "method": {"name": "r²SCAN", "program": "The DFT code and BoltzTraP2 26.3.1", "known_error": "In our tests on 28 metals, its plasma frequencies missed the measured ones by 13% in the median and were mostly too high, most of all in the magnets Fe and FeSn, at 1.7 and 2.6 times the measured."}, "notes": ["BoltzTraP2 interpolated the bands from 35 irreducible k-points. The sums over the Fermi surface are at 300 K, without spin–orbit coupling. The plasma frequency is Drude's, unscreened. All electrons are taken to have one mean free path λ, which isn't calculated. Correlations that make electrons heavier are left out.", "These are the figures of the magnetic order that is given, and can change much with that order.", "The remaining notes are on the crystal's structure and ground state.", "r²SCAN can give a metal moments that are too large, or that the real one lacks, and can choose the wrong order."], "structure": {"cell": {"a": 10.749}, "sites": [["Sr", "24e", 0.2374, 0, 0], ["In", "8c", 0.25, 0.25, 0.25], ["N", "4a", 0, 0, 0]], "relaxed_in": "r²SCAN", "starting_structure": "a calculated one from the Alexandria database"}, "values": {"plasma_frequency_eV": 2.72, "rms_fermi_velocity_1e5_m_per_s": 4.21, "resistivity_times_mean_free_path_1e-16_ohm_m2": 30.8, "spin_polarisation_of_current_percent": -45}, "ground_state": {"method": "r²SCAN", "program": "dft", "energy_above_hull_meV_per_atom": 0, "magnetic_order": "ferromagnetic"}, "notes_on_the_results": {"notes": ["The mean plasma frequency is 1.43 eV for the majority spin and 2.32 eV for the minority spin, which add in squares. In these sums the two spins have 0.17 and 0.38 states per eV and atom, with root-mean-square velocities of 3.97 and 4.32 × 10⁵ m/s. With one relaxation time, the current's spin polarisation is 45%, in favour of the minority spin."]}, "run_times": {"this_property": ["r²SCAN single point with band energies, 3 runs (9 atoms, 8×8×8 k-mesh, spin-polarised): from 11 s (bands at 16 k-points) to 31 s (bands at 320 k-points) on 16 vCPUs (AMD EPYC), summing to 56 s.", "BoltzTraP2, band interpolation and Boltzmann transport, 2 runs (9 atoms, 10 bands): 5 s (16 irreducible k-points) and 7 s (35 irreducible k-points) on 4 vCPUs (Intel Xeon).", "Together these used 16 vCPU-minutes."]}}